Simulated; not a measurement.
{"formula": "TaCo2", "space_group": "Fd-3m", "property": "dilute substitutional solute", "of": {"solute": "Si"}, "method": {"name": "r²SCAN supercell, relaxed in a fixed cell and corrected for its strain", "program": "dft", "known_error": "In pure non-magnetic metals, plain r²SCAN missed 22 measured heats of solution by 0.13 eV on average and up to 0.5, 32 changes of volume by 0.6 Å³ and up to 3.8, with transition metals' the worst, and 18 bindings with a vacancy by 0.07 eV and up to 0.2, and all three heats at saturation were 0.3 to 0.7 eV too high; no compound was checked; no magnet was checked in this functional."}, "notes": ["One atom of Si took the place of one of Co or Ta in a ferromagnetic supercell of 48 atoms that repeats every 9.6 Å, and the atoms were relaxed in the fixed cell. Each of two unlike sites was calculated.", "The values leave out spin–orbit coupling.", "The remaining notes are on the crystal's structure and ground state.", "A real form can lie above another if it is made at high pressure or temperature. DFT can also misrank two forms, as r²SCAN puts rutile above anatase, and hcp Co above bcc.", "r²SCAN puts the magnetic metals Cr, Fe and Co too low in energy beside many of their compounds, so one that has been made can seem unstable, most of all where that element is among its competing phases.", "r²SCAN can give a metal moments that are too large, or that the real one lacks, and can choose the wrong order."], "caution": "The crystal's structure or ground state is in some doubt; see the notes after the results.", "values": {"replaces": "Co", "heat_of_solution_from_its_element_eV": -1.49, "chemical_potential_of_the_replaced_atom_for_that_heat_from_its_element_eV": 0.0, "heat_of_solution_at_saturation_eV": 0.16, "change_of_volume_Å3_per_solute_atom": 0.5}, "structure": {"origin_choice": 2, "cell": {"a": 6.754}, "sites": [["Ta", "8a", 0.125, 0.125, 0.125], ["Co", "16d", 0.5, 0.5, 0.5]], "relaxed_in": "r²SCAN", "starting_structure": "a measured one from the Crystallography Open Database"}, "ground_state": {"method": "r²SCAN", "program": "dft", "energy_above_hull_meV_per_atom": 34, "magnetic_order": "ferromagnetic"}, "notes_on_the_results": {"notes": ["Its heat of solution on Co is −1.49 eV, counted from Si (space group Fd-3m), so dissolving it gives off heat. By these energies the host lies above a mixture of other phases, and so can't grow in equilibrium. The conditions that those would set stand in for its growth, with a chemical potential, counted from the element at 0 K, of 0.00 eV for Co. The heat would be −0.18 eV on Ta. At saturation the heat on Co is 0.16 eV, with chemical potentials, counted from the elements at 0 K, of −1.65 eV for Si and 0.00 eV for Co, in equilibrium with elemental Co, solid TaCo from the Materials Project and solid Ta₆Co₁₆Si₇ from the Materials Project. The higher the heat at saturation, the less dissolves. The host lies 34 meV per atom above its competing phases of other formulas, and is taken as level with them for the chemical potentials, which is a convention: setting them by the host and some of those phases could move a heat by many times that much.", "With the Si on Co, relaxing moves the nearest atoms: 6 Co by under 0.01 Å; 6 Ta by 0.01 Å outwards. The Si stays on the site, and as nearest neighbours has 6 Co at 2.38 Å and 6 Ta at 2.81 Å. By the cell's stress and the host's bulk modulus, each atom of Si would swell the crystal by 0.5 Å³, or 4% of a mean atom's volume. The Si has next to no moment. It changes the crystal's net moment by −1.10 μB.", "On Ta the Si would change the volume by −3.9 Å³, and has 12 Co at 2.78 Å and 4 Ta at 2.88 Å.", "No site between the atoms was calculated. Each cell was relaxed again after the Si had been pushed 0.3 Å off its place, so that no symmetry could hold it. That gained no more than 0.02 eV. A lower form may still have been missed. Zero-point motion and the entropy of vibrations are left out.", "The remaining notes are on the crystal's structure and ground state.", "Another structure of this formula, one built by analogy in space group I4/mmm, lies 12 meV per atom below the crystal."]}, "run_times": {"this_property": ["Choice of a supercell: 3 s on 16 vCPUs (AMD EPYC).", "r²SCAN single point (6 atoms, 12×12×12 k-mesh, spin-polarised): 16 s on 4 vCPUs (AMD EPYC).", "r²SCAN single point, 2 runs (6 atoms, 12×12×12 k-mesh, spin-polarised): 26 to 38 s each on 4 vCPUs (Intel Xeon).", "r²SCAN single point, 2 runs (48 atoms, 6×6×6 k-mesh, spin-polarised): 57 s to 4.8 min each on 16 vCPUs.", "r²SCAN relaxation in a fixed cell, 6 runs (48 atoms, 3×3×3 k-mesh, spin-polarised): from 20 s (3 steps) to 6.3 min (5 steps) on 16 vCPUs, summing to 13 min.", "Together these used 5.0 vCPU-hours.", "Its runs, timed or not, include those on the perfect crystal, but not any shared ones behind its elements' energies and its competing phases."]}}